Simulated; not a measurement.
{"formula": "Ca2MgMoO6", "space_group": "P2_1/c", "property": "surface energy and band edges", "of": {"face": "(0 1 0)", "termination": "O, with O at 0.49 Å beneath it as cut"}, "method": {"name": "r²SCAN on a slab, with HSE06 for the band edges that are marked so", "program": "dft", "known_error": "In our tests on ten faces, ionisation energies were on average 0.4 eV off in HSE06 and 0.8 in r²SCAN, and up to 1.1 and 1.7 too low (MgO), and seven faces' affinities 0.3 and 0.4 eV off on average, and up to 0.9 and 1.2; the surface energy is untested."}, "notes": ["The band edges are the crystal's own, and leave out the face's states in the gap.", "The cut isn't flat, but goes round some atoms.", "The cut breaks 19.3 Ca–O (2.36 to 2.72 Å) and 9.7 Mg–O (2.07 to 2.08 Å) bonds per nm², for the two new faces together.", "The slab is bare and stoichiometric. A learned potential (PET-OMat) chose its cut and starting positions, from which r²SCAN relaxed it, with its middle held. A reconstruction may have been missed.", "The remaining notes are on the crystal's structure and ground state.", "The gap in r²SCAN is typically 20 to 30% too narrow, by our tests."], "caution": "Some of these results are doubtful; see the notes after them.", "values": {"surface_energy_J_per_m2": 1.16, "ionisation_energy_eV": 7.22, "electron_affinity_eV": 4.28, "ionisation_energy_hse06_eV": 7.96, "electron_affinity_hse06_eV": 4.03, "gap_at_face_eV": 2.2, "filled_surface_states_above_valence_top_eV": 0.75, "tensile_surface_stress_averaged_over_directions_N_per_m": -0.1, "outer_atoms_move_out_from_slab_middle_A": {"O": -0.09}}, "structure": {"cell": {"a": 5.39, "b": 5.551, "c": 9.378, "beta": 124.97}, "sites": [["Ca", "4e", 0.236, 0.0523, 0.7479], ["Mg", "2a", 0, 0, 0], ["Mo", "2d", 0.5, 0, 0.5], ["O", "4e", 0.1698, 0.195, 0.4563], ["O", "4e", 0.2592, 0.716, 0.4511], ["O", "4e", 0.348, 0.0272, 0.2595]], "relaxed_in": "r²SCAN", "starting_structure": "a calculated one from the Alexandria database", "slab": {"atoms": 60, "thickness_A": 16.7, "surface_cell": {"a": 5.39, "b": 7.68, "gamma": 90.1}}}, "ground_state": {"method": "r²SCAN", "program": "dft", "energy_above_hull_meV_per_atom": 0, "magnetic_order": "none"}, "notes_on_the_results": {"notes": ["The surface stress isn't converged with thickness: a thinner slab gives -0.6 N/m."]}, "run_times": {"this_property": ["The learned potential PET-OMat, first guess at the structure, which DFT may not use (20 atoms): 11 s on 4 vCPUs (AMD EPYC).", "The learned potential PET-OMat, screening and relaxations of candidate slabs, 3 runs (at most 128 atoms): from 1.9 min (1 face) to 12 min (14 faces) on 16 vCPUs (AMD EPYC), summing to 17 min.", "r²SCAN relaxation in a fixed cell, 8 runs (9 k-points, cell with vacuum): from 18 s (40 atoms, 6 steps) to 32 s (60 atoms, 6 steps) on 16 vCPUs (AMD EPYC), summing to 3.1 min.", "r²SCAN single point, 10 runs (cell with vacuum): from 14 s (40 atoms, 9 k-points) to 45 s (60 atoms, 16 k-points) on 16 vCPUs, summing to 3.5 min.", "r²SCAN single point, 6 runs: from 14 s (20 atoms, 60 k-points) to 27 s (40 atoms, 6 k-points, cell with vacuum) on 4 vCPUs, summing to 2.1 min.", "r²SCAN single point with band energies, 4 runs (60 atoms, cell with vacuum): from 52 s (12 k-points, bands at 22 k-points) to 78 s (16 k-points, bands at 38 k-points) on 16 vCPUs, summing to 4.3 min.", "r²SCAN single point with band energies, 2 runs (20 atoms, bands at 1 k-point): 9 s (36 k-points) and 12 s (54 k-points) on 4 vCPUs (AMD EPYC).", "HSE06 single point with band energies (20 atoms, 54 k-points, bands at 5 k-points): 24 s on 16 vCPUs (AMD EPYC).", "HSE06 single point, 4 runs (40 atoms, cell with vacuum): from 51 s (6 k-points) to 1.9 min (9 k-points) on 16 vCPUs, summing to 5.1 min.", "Together these used 9.1 vCPU-hours.", "These runs were for 4 cuts of its faces together."]}}